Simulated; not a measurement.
{"formula": "Sb2O5", "space_group": "Pbam", "property": "Mössbauer parameters", "of": {"nucleus": "121Sb"}, "method": {"name": "r²SCAN", "program": "dft", "known_error": "In our tests its isomer shifts missed 16 measured ones by 0.5 mm/s on average, and its quadrupole couplings missed 83 measured ones of various elements, three of them Sb's, by 10% in the median."}, "notes": ["The parameters are for atoms at rest. Velocities are for the γ ray of 37.13 keV. The coupling is eQVzz, for the ground level's tabulated quadrupole moment Q of −543 mb (Stone, IAEA, INDC(NDS)-0833, 2021).", "The isomer shift is against InSb, from the density at the nucleus by a straight line that is fitted to the measured shifts of 16 sites. In our tests that line put InSb itself at +0.47 mm/s, and not at zero. How well it ranks similar crystals hasn't been tested.", "Spin–orbit coupling is left out, which can move the gradients at and beside Sb. In our tests it moved some heavy elements' by next to nothing, and Bi's in Bi₂Se₃ by over half."], "caution": "The crystal's structure or ground state is in some doubt; see the notes after the results.", "values": {"sites": {"Sb": {"isomer_shift_mm_per_s": 9.11, "quadrupole_coupling_mm_per_s": 5.54, "Vzz_1e21_V_per_m2": -12.6, "asymmetry": 0.58, "Vzz_axis": "along c (towards a neighbouring O)"}}}, "structure": {"cell": {"a": 6.24, "b": 7.29, "c": 3.745}, "sites": [["Sb", "4g", 0.226, 0.3838, 0], ["O", "2a", 0, 0, 0], ["O", "4g", 0.107, 0.6432, 0], ["O", "4h", 0.1951, 0.3459, 0.5]], "relaxed_in": "r²SCAN", "starting_structure": "a calculated one from the Alexandria database"}, "ground_state": {"method": "r²SCAN", "program": "dft", "energy_above_hull_meV_per_atom": 65, "magnetic_order": "none"}, "notes_on_the_results": {"notes": ["By Löwdin's projections, Sb's valence shell holds 0.94 s and 1.71 p electrons, of which the p orbital along the axis of Vzz holds 0.57 electrons, and the two across it 0.57 each on average. These counts move charge from anions to cations, so they compare only between sites with like neighbours, and to about 0.03 electron. In our tests an imbalance of under 0.2 electron followed the gradient poorly. In a few test crystals an s electron was worth about −19 mm/s of shift, and a p electron +1.", "The remaining notes are on the crystal's structure and ground state.", "The crystal lies 65 meV per atom above another structure of this formula, a measured one (COD 9011205) in space group C2/c.", "In r²SCAN, a gap as narrow as this crystal's is often half the real one, or less."]}, "run_times": {"this_property": ["r²SCAN single point with electric field gradients (14 atoms, 224 k-points): 15 s on 4 vCPUs (Intel Xeon).", "r²SCAN single point (14 atoms, 224 k-points): 27 s on 4 vCPUs (Intel Xeon).", "Together these used 2.8 vCPU-minutes."]}}